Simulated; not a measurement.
{"film": "amorphous In–Ga oxide (In:Ga = 1:1)", "defect": "one added H", "method": "Plane-wave PAW DFT in VASP 6.6.1, with the potentials In_d, Ga_d_GW, Zn, O and H, at 450 eV, in a periodic amorphous cell of about 72 metal atoms, made self-consistent at the one k-point (¼, ¼, ¼). Each run begins with a rough one in PBEsol, which in a charged cell gives a BRMIX warning, as it starts from neutral atoms. Every run is a single point at a structure that r²SCAN relaxed in our DFT code, in a cell that a learned potential had quenched. A defect's structure is a minimum from a search about one site. It needn't be the lowest there, nor its charge the stable one. The cell has one defect for about 100 O, and a uniform background cancels any charge. Its O are matched to the perfect film's by the least movement, which also names any vacant site, and a distance from the defect is from the nearest of that site and its H. r²SCAN and LAK are meta-GGAs, and HSE06 is a screened hybrid. A shift is a core electron's binding energy, as XPS sees it, less its element's mean in the perfect cell. An initial-state shift has no hole, and is that of the depth of r²SCAN's 1s level, for the metals too. A shift with the hole comes from the cost in total energy of taking an electron from one atom's O 1s, In 3d, Ga 2p or Zn 2p shell and out of the cell, while the valence electrons relax, without spin, and the atoms and the other core electrons are held. That cost less the 1s level's depth is set against its mean over eight O, or two atoms of that metal, drawn at random from the perfect cell, and the difference is added to the initial-state shift. A defect's cell is aligned with the perfect one on the levels of the half of the atoms that lie furthest from the defect. The atoms described are any hydroxyl's O, the nearest metal to any H on metal and, where electrons are trapped, the nearby metal or pair of metals whose spheres gain most s electrons in r²SCAN. Beside an H, those must also match the metals that hold the electrons in our DFT code. If that leaves no O or no metal, the most changed one is added, which is that within 4 Å whose 1s level the defect moves most, up or down. In, Ga and Zn count as bonded to O within 2.65, 2.35 and 2.5 Å, and to H within 2.45, 2.2 and 2.25, and H to O within 1.3.", "film's_making": "The film is modelled by 8 cubic, periodic and stoichiometric cells of 180 atoms, with no surface and no hydrogen of their own. A learned potential cooled each from a melt, at 10 K/ps from 1,900 to 700 K, at no pressure. r²SCAN relaxed the cells to zero pressure, though a cube keeps a shear stress of about 1 GPa, and aged them: it put a vacancy (neutral, and +2) or a proton at each O, or a hydride beside each metal atom, relaxed, undid that and relaxed again, and kept any form that was over 0.04 eV lower with no O–O or metal–metal bond. A wider search can still find lower ones. A sputtered or ALD film isn't made so, and its structure may differ.", "known_errors": "An initial-state shift can have the wrong sign beside a defect: in our first 450 or so defects, r²SCAN's hole added 0.4 to 1.0 eV at a hydroxyl, and took 0.3 to 1.0 eV from a metal with trapped electrons, 0.2 ± 0.1 from a hydride's metal and 0.1 ± 0.2 from an O beside a vacancy. Beside a charged defect that was alone, with no free carriers, the shifts would be roughly 0.2 eV higher for each positive charge and lower for each negative one, which can be 100% of them, and that isn't added. The few drawn atoms leave the zero of the shifts with a hole unsure by about 0.04 eV, or 8% of a shift of 0.5 eV. In five defects' cells, a cutoff of 600 eV or four k-points moved r²SCAN's shifts by at most 0.01 eV, or 2% of their mean size. Between gases, such shifts were within about 5% of those of PySCF with all electrons, though each metal had only two or three gases. No larger cell was tried, and no second code has repeated a film.", "lab_check": "Against hydroxyls' measured O 1s shifts in eight crystalline hydroxides and oxyhydroxides, r²SCAN's were 14% (0.16 eV) off on average, mostly too small, which passes our bar of 25%. LAK's and HSE06's were 12% off. In amorphous InGaZnO₄, ZnGa₂O₄ and ZnAl₂O₄, seven separations of O 1s from a metal's line, less the same in that metal's own oxide, were 92% (0.23 eV) off in r²SCAN, which misses that bar, though the sources themselves scatter by 0.1 to 0.3 eV. The shifts of metal–metal bonds in GaSe and InSe had the right sign and were 33% too small, but are too few for a test. No shift at a vacancy or a hydride was checked.", "series": "XPS shifts: added H atoms in amorphous In–Ga oxide (In:Ga = 1:1)", "cell": {"name": "cell 3, site 88", "atoms_with_no_defect": "In36 Ga36 O108", "side_Å": 13.2, "film's_density_g/cm³": 6.02}, "charge": "−1", "hydrogen_is": "a hydroxyl", "atoms_within_4_Å_of_the_defect_or_described_below,_by_their_numbers_in_this_cell,_xyz_in_Å": "H 180: 0.00 0.00 0.00; O 75: 0.84 0.44 0.33; O 153: -1.39 -0.69 -0.46; Ga 45: 0.74 2.26 -0.77; O 123: -0.75 1.71 -1.75; In 14: 1.54 -1.57 1.33; O 138: -1.50 0.79 2.17; In 8: 0.48 1.56 2.24; O 165: 2.18 -1.71 -0.70; In 10: -1.36 -0.12 -2.59; O 94: -0.25 -2.50 1.60; In 5: -2.92 0.26 0.59; In 13: -1.72 -2.67 0.07; O 88: 0.89 -0.36 3.12; O 72: 0.87 3.04 0.91; In 6: 3.25 0.16 -0.53; O 99: 2.33 1.72 -1.64; In 30: -1.19 -1.22 3.07; O 73: 3.34 -0.44 1.57; O 168: 0.09 -1.36 -3.47; O 129: -2.91 -1.67 1.71; Ga 52: -3.72 -1.15 -2.27", "about_this_form": ["A wider search in r²SCAN has since found a lower form at this site and charge.", "Its H is bonded as at charge +1, and metals nearby trap the two further electrons. Except in Ga-rich films with no In, such forms nearly always lie over their site's form at +1 in HSE06, even with the Fermi level at the conduction edge.", "The film doesn't go back once this defect is undone, so its changes include a lasting rearrangement."], "atoms": [{"line": "O 1s of atom 75", "is": "a hydroxyl's O", "neighbours_(and_how_many_O_each_metal_has)": "Ga at 2.13 Å (5 O), In at 2.24 Å (5 O), In at 2.36 Å (6 O), In at 2.57 Å (6 O); H at 1.011 Å", "from_the_defect_Å": 1.01, "in_the_perfect_film": "In at 2.19 Å (5 O), Ga at 2.20 Å (5 O), In at 2.23 Å (5 O), In at 2.31 Å (6 O), In at 2.36 Å (6 O)", "moved_from_there_Å": 0.18, "initial-state_shift_in_r²SCAN_eV": 0.24, "of_which_the_change_from_the_perfect_film_eV": 0.57, "shift_with_the_hole_eV": {"r²SCAN": 0.65, "LAK": 0.74, "HSE06": 0.62}}, {"line": "In 3d of atom 10", "is": "a metal with a share of the trapped electrons", "neighbours": "O at 2.10, 2.10 and 2.20 Å; nearest metal Ga at 2.60 Å", "from_the_defect_Å": 2.92, "in_the_perfect_film": "O at 2.07, 2.08, 2.20, 2.23 and 2.31 Å; nearest metal Ga at 2.98 Å", "moved_from_there_Å": 1.7, "s_electrons_gained_in_r²SCAN": 0.16, "initial-state_shift_in_r²SCAN_eV": -0.06, "of_which_the_change_from_the_perfect_film_eV": -0.49, "shift_with_the_hole_eV": {"r²SCAN": -0.58, "LAK": -0.62, "HSE06": -0.61}}, {"line": "Ga 2p of atom 52", "is": "a metal with a share of the trapped electrons", "neighbours": "O at 1.82, 1.86 and 1.90 Å; nearest metal In at 2.60 Å", "from_the_defect_Å": 4.5, "in_the_perfect_film": "O at 1.80, 1.83, 1.85 and 1.96 Å; nearest metal In at 3.06 Å", "moved_from_there_Å": 0.21, "s_electrons_gained_in_r²SCAN": 0.08, "initial-state_shift_in_r²SCAN_eV": -0.25, "of_which_the_change_from_the_perfect_film_eV": -0.42, "shift_with_the_hole_eV": {"r²SCAN": -0.78, "LAK": -0.87, "HSE06": -0.84}}], "other_atoms_within_4_Å": {"columns": "the atom (and its neighbours), its distance from the defect in Å, its initial-state shift in r²SCAN, and the change in that from the perfect film, in eV", "rows": ["O 153 (In3, was In3Ga) 1.62 -0.40 -1.20", "Ga 45 (5 O) 2.51 -0.30 0.10", "O 123 (In2Ga) 2.56 -0.25 0.04", "In 14 (6 O) 2.57 -0.44 -0.12", "O 138 (In4) 2.75 -0.09 -0.11", "In 8 (5 O) 2.77 -0.04 0.02", "O 165 (In2Ga, was In3Ga) 2.85 -0.47 -0.67", "O 94 (In3) 2.98 -0.53 -0.16", "In 5 (5 O, was 6 O) 2.99 0.20 -0.16", "In 13 (6 O) 3.18 -0.52 -0.21", "O 88 (In4) 3.27 0.22 0.01", "O 72 (In2Ga) 3.29 -0.81 0.00", "In 6 (6 O) 3.30 -0.18 -0.07", "O 99 (InGa2) 3.33 0.22 -0.14", "In 30 (6 O) 3.51 -0.18 0.01", "O 73 (In2Ga2) 3.72 -0.19 -0.12", "O 168 (In2Ga) 3.73 -0.27 -0.12", "O 129 (In3Ga) 3.76 0.28 -0.14"]}, "initial-state_shifts_in_r²SCAN_of_the_cell's_107_O_other_than_a_hydroxyl's": {"mean_change_from_the_perfect_film_of_the_11_within_4_Å_eV": -0.24, "greatest_eV": {"here": 0.66, "at_the_same_sites_in_the_perfect_film": 0.81}, "number_over_+0.8_eV": {"here": 0, "at_the_same_sites_in_the_perfect_film": 1}}, "rough_addition_to_the_shifts_beside_the_defect_if_it_were_alone,_with_no_background_or_free_carriers,_as_a_point_charge_in_the_film's_calculated_static_permittivity_eV": -0.2, "mean_seconds_for_one_hole_on_16_vCPUs,_with_the_last_two_starting_from_r²SCAN's_orbitals": {"the start in PBEsol": 252, "r²SCAN": 372, "LAK": 467, "HSE06": 2417}, "run_times": ["r²SCAN ground state, with core levels and field gradients, in VASP, 2 runs (180 to 181 atoms): 501 to 730 s each on 16 vCPUs (AMD EPYC, Intel Xeon).", "single points with a core hole in r²SCAN, then LAK, then HSE06, in VASP, 3 runs (181 atoms): 3,002 to 4,193 s each on 16 vCPUs (AMD EPYC, Intel Xeon).", "LAK ground state, with core levels and field gradients, in VASP (181 atoms): 1,178 s on 16 vCPUs (AMD EPYC).", "HSE06 ground state, with core levels and field gradients, in VASP (181 atoms): 3,922 s on 16 vCPUs (AMD EPYC)."]}